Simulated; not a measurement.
{"material": "amorphous Al₆₀Y₂₆Si₁₄ oxynitride with 32% N", "nominal_atomic_percent": {"Al": 25.49, "N": 18.4, "O": 39.11, "Si": 5.95, "Y": 11.05}, "how_its_cells_were_made": "The learned potential PET-MAD-S 1.6 cooled 6 melts of about 100 atoms (starting temperature 3600 to 4100 K) at 80 to 91 K/ps, with its pressure corrected to DFT's, to 45% of their starting temperature, and then to 300 K in a few ps. VASP, in r²SCAN+rVV10 without spin, then relaxed each glass's atoms and volume at 0 K. Springs kept the hot anions from pairing. So fast a quench leaves more disorder than a real glass has, and the composition may really crystallise or unmix.", "cell": "Number 5 of 6. One cell's values scatter about the glass's.", "atoms_in_the_cell": {"Al": 26, "N": 19, "O": 39, "Si": 6, "Y": 11}, "structure": {"method": "A learned potential's quench, last relaxed in r²SCAN+rVV10 by our DFT code.", "cubic_cell_side_angstrom": 10.838, "positions_angstrom": {"Al": [[5.53, 2.24, 3.38], [7.2, 6.05, 6.76], [8.3, 1.15, 1.97], [5.15, 8.76, 5.69], [0.67, 3.43, 9.07], [0.59, 1.97, 1.09], [9.44, 6.05, 8.74], [1.43, 0.95, 9.63], [2.3, 4.74, 6.67], [1.07, 6.94, 4.42], [6.35, 4.44, 9.51], [8.99, 3.22, 10.55], [0.92, 1.78, 6.5], [6.9, 1.53, 9.49], [3.96, 7.15, 3.37], [3.29, 10.76, 7.14], [6.28, 0.64, 6.76], [1.28, 9.83, 1.42], [1.9, 7.85, 6.73], [2.84, 7.42, 0.61], [5.07, 6.21, 0.56], [8.08, 5.92, 0.55], [9.88, 9.86, 0.31], [6.4, 4.1, 1.54], [0.16, 6.76, 1.33], [5.46, 10.38, 3.16]], "N": [[1.58, 6.23, 0.09], [10.75, 8.57, 1.42], [6.73, 4.82, 5.48], [0.52, 1.76, 8.23], [5.05, 8.63, 3.72], [9.61, 2.47, 1.29], [7.5, 4.2, 0.06], [9.2, 3.29, 4.73], [1.73, 2.65, 10.44], [8.84, 6.75, 7.06], [0.32, 8.22, 5.59], [6.53, 6.09, 1.64], [1.47, 3.02, 2.42], [4.14, 4.68, 6.83], [0.58, 0.23, 0.27], [3.39, 9.01, 6.4], [4.94, 2.78, 1.66], [1.77, 4.73, 8.42], [4.67, 4.84, 10.2]], "O": [[5.97, 10.26, 5.58], [4.35, 7.55, 10.51], [9.68, 5.64, 1.16], [2.18, 0.66, 5.9], [4.63, 3.23, 4.57], [3.71, 6.36, 1.79], [2.71, 10.79, 8.84], [6.65, 0.88, 3.03], [10.31, 1.06, 5.84], [6.62, 5.72, 8.35], [1.92, 6.23, 5.82], [8.38, 6.88, 9.94], [7.0, 0.19, 8.33], [2.77, 9.12, 0.89], [4.17, 0.72, 3.7], [7.77, 1.41, 6.1], [9.05, 0.83, 3.67], [5.55, 8.76, 8.69], [1.63, 3.29, 5.84], [6.07, 7.38, 6.28], [8.67, 8.15, 4.58], [2.45, 7.33, 8.38], [4.94, 1.24, 10.1], [4.66, 5.86, 4.3], [7.04, 1.38, 0.52], [8.98, 9.39, 6.88], [9.21, 9.83, 9.57], [2.4, 7.83, 3.68], [0.57, 6.09, 3.01], [5.05, 10.64, 1.35], [8.75, 10.32, 1.58], [4.6, 1.14, 7.2], [6.18, 2.94, 8.64], [6.93, 3.48, 3.17], [8.51, 5.48, 3.62], [0.07, 6.93, 8.75], [9.94, 4.34, 9.37], [8.61, 1.98, 9.37], [1.15, 10.55, 3.06]], "Si": [[1.45, 6.23, 9.19], [5.0, 4.64, 5.38], [9.47, 8.05, 6.07], [9.0, 1.68, 5.05], [5.41, 1.35, 0.84], [7.87, 4.21, 4.39]], "Y": [[6.92, 6.93, 3.83], [10.29, 4.14, 2.83], [4.02, 2.98, 8.56], [2.73, 9.87, 4.32], [2.83, 4.08, 0.91], [9.32, 0.54, 7.92], [7.72, 8.62, 8.57], [4.63, 6.77, 8.31], [9.9, 9.64, 3.42], [4.32, 9.82, 10.14], [2.61, 2.28, 4.1]]}}, "density": {"method": "The volume that VASP's r²SCAN+rVV10 gave after the learned potential's quench.", "known_error": "It was 4% from the measured density (root mean square) in 45 oxide glasses and dense films.", "g_per_cm3": 3.57}, "thermal_conductivity": {"method": "Calculated by the harmonic theory of Allen and Feldman, in r²SCAN+rVV10 without spin, by our plane-wave PAW DFT code. That relaxed the cell's atoms again at its volume, to 0.003 eV/Å, and found its force constants by perturbation theory, at 500 eV and Γ. They were interpolated to 4×4×4 wavevectors, with the long-ranged forces of the Born charges. A mode's diffusivity sums its couplings to the others by the heat flux, and we gave that sum's delta function a Gaussian's standard deviation of 1.4 meV, which is four spacings of the lower half of the modes. The modes have Bose–Einstein statistics, and the structure is frozen at every temperature. Anharmonicity, the long free paths of sound waves, any electrons' heat and a film's interfaces are left out.", "known_error": "It usually reads low, and it failed its check on films. For about 55 bulk oxide glasses at room temperature, it gave a median 0.8 of the measured value, and 0.65 to 1.1 for eight in ten. About a quarter of those were measured as diffusivities, which we multiplied by our own heat capacities. For 19 oxide and nitride films the median was 0.8 too, but that range was 0.5 to 1.6, and it predicted the changes between one laboratory's films no better than assuming none. In–Zn and In–Ga–Zn oxides read 0.45 to 0.75, and no oxide of Hf or Zr could be checked. Other temperatures are nearly unchecked, and the cold values can be much lower still, as Si₃N₄'s was at 100 K.", "at_300_k_w_per_m_k": 0.972, "along_x_y_and_z_at_300_k_w_per_m_k": [0.995, 0.934, 0.987], "by_temperature_w_per_m_k": {"100 K": 0.424, "150 K": 0.628, "200 K": 0.78, "250 K": 0.891, "300 K": 0.972, "400 K": 1.08, "500 K": 1.14, "600 K": 1.17}}, "dielectric_response": {"method": "Perturbation theory in r²SCAN+rVV10 by our DFT code, on a shifted 2×2×2 mesh, with the ions' part from the harmonic modes at Γ. One soft mode can dominate that part in a cell.", "known_error": "These weren't themselves checked against measurements. In 356 oxide cells both constants were a median 2% above those of a method in VASP, whose static constant erred by about 25% against measured oxides. That one was 1.6 to 1.8 times too high for five of nine films with much La or Zr, and only 0.4 to 0.6 of the four highest measured constants, those of Nb₂O₅, SrTa₂O₆, LaLuO₃ and a bismuth borate.", "electronic_dielectric_constant": 3.51, "static_dielectric_constant": 10.0, "mean_born_charges_e": {"Al": 2.59, "N": -2.36, "O": -2.07, "Si": 3.1, "Y": 3.6}}, "run_times": ["r²SCAN+rVV10 relaxation, perturbation theory with a field and Allen–Feldman sums in our DFT code (101 atoms): 427 s on 16 vCPUs (AMD EPYC)."]}